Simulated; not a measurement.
{"formula": "Mg4Rh5Zn", "space_group": "P4/mmm", "property": "Bader charges", "method": {"name": "r²SCAN, with Bader's analysis of the density", "program": "our DFT code", "known_error": "In our tests on over 100 crystals, our DFT code's and VASP's mean charges of an element differed by 0.01 e in the median, and by about 0.3 e at most, in perchlorates, where our DFT code's match a calculation with all the electrons."}, "notes": ["Sites are numbered by element in the order of the structure's list, and are given only where an element's atoms differ by 0.05 e or more.", "A Bader charge is not an oxidation state: in a salt it's usually smaller, and in an alloy it also counts how the atoms share the space.", "Our own script averages the atoms' charges, and gives any maximum of the density on a bond between two like atoms of a non-metal or metalloid to those atoms.", "Electrons between the atoms, as in an electride, count as an atom's unless the density has a maximum there."], "values": {"mean_charges_e": {"Mg": 1.59, "Rh": -1.35, "Zn": 0.41}, "charges_of_unlike_sites_e": {"Rh1": -1.58, "Rh2": -1.59, "Rh3": -1.0}, "mean_basin_volumes_Å3": {"Mg": 5.1, "Rh": 22.6, "Zn": 11.0}}, "structure": {"cell": {"a": 3.071, "c": 15.332}, "sites": [["Mg", "2g", 0, 0, 0.1015], ["Mg", "2g", 0, 0, 0.3046], ["Rh", "1c", 0.5, 0.5, 0], ["Rh", "2h", 0.5, 0.5, 0.2027], ["Rh", "2h", 0.5, 0.5, 0.4071], ["Zn", "1b", 0, 0, 0.5]], "relaxed_in": "r²SCAN", "starting_structure": "a calculated one from the Alexandria database"}, "ground_state": {"method": "r²SCAN", "program": "our DFT code", "energy_above_hull_meV_per_atom": 3, "magnetic_order": "none"}, "run_times": {"this_property": ["Our DFT code, r²SCAN single point with Bader charges (10 atoms, 676 k-points): 22 s on 4 vCPUs (AMD EPYC)."]}}